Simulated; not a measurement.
{"formula": "Nd3InC", "space_group": "Pm-3m", "property": "Bader charges", "method": {"name": "r²SCAN, with Bader's analysis of the density", "program": "our DFT code", "known_error": "In our tests on ten compounds of lanthanides with 4f in the core, our DFT code's charge on the lanthanide was 0.03 to 0.08 e higher than VASP's, and no other element's differed by more."}, "notes": ["A Bader charge is not an oxidation state: in a salt it's usually smaller, and in an alloy it also counts how the atoms share the space.", "Our own script averages the atoms' charges, and gives any maximum of the density on a bond between two like atoms of a non-metal or metalloid to those atoms.", "Electrons between the atoms, as in an electride, count as an atom's unless the density has a maximum there.", "The remaining notes are on the crystal's structure and ground state.", "Nd is calculated as trivalent, with its 4f electrons held in the core, so their moment and levels are left out. Its PAW file is pslibrary's, regenerated with an added f projector that was set by agreement with VASP."], "caution": "The crystal's structure or ground state is in some doubt; see the notes after the results.", "structure": {"cell": {"a": 5.132}, "sites": [["Nd", "3c", 0, 0.5, 0.5], ["In", "1a", 0, 0, 0], ["C", "1b", 0.5, 0.5, 0.5]], "relaxed_in": "r²SCAN", "starting_structure": "a measured one from the Crystallography Open Database"}, "values": {"mean_charges_e": {"Nd": 1.36, "In": -2.02, "C": -2.05}, "mean_basin_volumes_Å3": {"Nd": 23.3, "In": 46.9, "C": 18.3}}, "ground_state": {"method": "r²SCAN", "program": "our DFT code", "energy_above_hull_meV_per_atom": 0, "magnetic_order_without_4f_moments": "none"}, "notes_on_the_results": {"notes": ["The remaining notes are on the crystal's structure and ground state.", "Learned potentials relaxed some other structures of this formula and put them higher, and DFT didn't calculate them, so one may still be lower."]}, "run_times": {"this_property": ["Our DFT code, r²SCAN single point with Bader charges (5 atoms, 686 k-points): 9 s on 4 vCPUs (AMD EPYC)."]}}